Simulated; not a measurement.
{"material": "amorphous B₀.₆Si₀.₄O₁.₂₄N₀.₃₁ on 4H-SiC", "family": "amorphous insulators on GaN and silicon carbide", "design": {"channel": "4H-SiC", "host": "B", "guest": "Si", "share": 0.4, "nitrogen": 0.2}, "what": "one periodic stack of amorphous B₀.₆Si₀.₄O₁.₂₄N₀.₃₁ and 4H-SiC(0001), with two interfaces", "formula": "B29C120H24N17O68Si139", "method": "Quenched from the melt with the learned potential PET-MAD, and partly relaxed in r²SCAN with the channel's inner planes held. The barriers use this stack's line-up, HSE06 edges for the channel, and dielectric-dependent PBE0 edges for the vibrating glass. The channel is two mirrored halves, whose backs are capped with hydrogen and face each other across a gap.", "check_against_measurements": {"summary": "Barriers for holes were compared with 18 photoemission values from three groups, mostly of simple oxides on GaN. A change of insulator within one group's values was 0.63 eV off, against 1.03 eV for predicting no change, but among the metal oxides alone it was hardly better than predicting no change. Barriers for electrons failed the same check (1.6 eV off, no better than no change), and oxynitrides, the interface's own dipole and the other properties are unchecked.", "properties": {"barrier for holes": {"bar": "missed, with an error in a change of 0.63 eV, where 0.5 was allowed and predicting no change gives 1.03", "least_change_taken_as_resolved": "0.65 eV"}}, "failed": {"barrier for electrons": "an error in a change of 1.63 eV, against a bar of 0.50 and 1.60 for predicting no change"}}, "known_limit": "Against 12 measured cases on GaN and SiC, ten of this method's conduction edges were within about 0.8 eV, as often high as low. MgO's was about 3 eV too low, and that of an oxide of Al and Ti 1.5 eV too high. So a change in the barrier for electrons between insulators was no better than predicting none.", "caveats": ["By our own rule, a cell is partly crystallised if its cations' strongest Bragg peak is over half a perfect crystal's. Glassy ones have 0.15 to 0.4 of it, and some lie between.", "The hybrid's gaps of these glasses can miss those of real films by about 2 eV either way. Silica's is 9.9 eV against a measured 8.9 (Afanas'ev and Stesmans, 2000), and MgO's barriers on GaN are 2.3 eV for holes and 0.1 for electrons, against a measured 1.2 and 2.8 (Supardan and colleagues, 2019)."], "quench_ps": 13.8, "partly_crystallised": false, "strongest_bragg_peak_of_the_cations": 0.193, "barriers_ev": {"electrons": 3.636, "holes": 1.481}, "r2scan_gap_at_one_k_point_ev": 1.17, "largest_force_left_ev_angstrom": 0.031, "structure_from_learned_potential": {"lattice_angstrom": [[9.228, 5.328, 0.0], [-9.228, 5.328, 0.0], [0.0, 0.0, 45.92]], "sites_fractional": [["Si", 0.9965, 0.5002, 0.5938], ["Si", 0.1678, 0.8386, 0.5968], ["Si", 0.9948, 0.9931, 0.5973], ["Si", 0.164, 0.3366, 0.5962], ["Si", 0.3366, 0.667, 0.5974], ["Si", 0.3282, 0.167, 0.5972], ["Si", 0.5036, 0.502, 0.5976], ["Si", 0.6628, 0.8333, 0.5977], ["Si", 0.5011, 0.0068, 0.5961], ["Si", 0.6653, 0.3348, 0.5948], ["Si", 0.8435, 0.6692, 0.5971], ["Si", 0.833, 0.1693, 0.5957], ["C", 0.1675, 0.6679, 0.5846], ["C", 0.3332, 0.0028, 0.5828], ["C", 0.1614, 0.1662, 0.5846], ["C", 0.3349, 0.5, 0.5836], ["C", 0.4986, 0.8364, 0.5834], ["C", 0.4972, 0.3335, 0.583], ["C", 0.6714, 0.6691, 0.5846], ["C", 0.831, 1.0, 0.5843], ["C", 0.6678, 0.1692, 0.5822], ["C", 0.8314, 0.4999, 0.5821], ["C", 0.0023, 0.8349, 0.5816], ["C", 0.999, 0.3354, 0.5816], ["Si", 0.1672, 0.6673, 0.5422], ["Si", 0.3331, 0.0005, 0.5419], ["Si", 0.1658, 0.1662, 0.5424], ["Si", 0.3339, 0.4999, 0.5421], ["Si", 0.4997, 0.834, 0.5421], ["Si", 0.4991, 0.3334, 0.5419], ["Si", 0.6678, 0.6673, 0.5426], ["Si", 0.8327, 0.9994, 0.5423], ["Si", 0.6667, 0.1668, 0.5414], ["Si", 0.8327, 0.5001, 0.5412], ["Si", 0.0002, 0.8337, 0.5415], ["Si", 0.9998, 0.3336, 0.541], ["C", 0.1667, 0.5, 0.5284], ["C", 0.3333, 0.8333, 0.5284], ["C", 0.1667, 1.0, 0.5284], ["C", 0.3333, 0.3333, 0.5284], ["C", 0.5, 0.6667, 0.5284], ["C", 0.5, 0.1667, 0.5284], ["C", 0.6667, 0.5, 0.5284], ["C", 0.8333, 0.8333, 0.5284], ["C", 0.6667, 1.0, 0.5284], ["C", 0.8333, 0.3333, 0.5284], ["C", 0.0, 0.6667, 0.5284], ["C", 0.0, 0.1667, 0.5284], ["Si", 0.1667, 0.5, 0.4871], ["Si", 0.3333, 0.8333, 0.4871], ["Si", 0.1667, 1.0, 0.4871], ["Si", 0.3333, 0.3333, 0.4871], ["Si", 0.5, 0.6667, 0.4871], ["Si", 0.5, 0.1667, 0.4871], ["Si", 0.6667, 0.5, 0.4871], ["Si", 0.8333, 0.8333, 0.4871], ["Si", 0.6667, 1.0, 0.4871], ["Si", 0.8333, 0.3333, 0.4871], ["Si", 0.0, 0.6667, 0.4871], ["Si", 0.0, 0.1667, 0.4871], ["C", 0.1667, 0.6667, 0.4734], ["C", 0.3333, 0.0, 0.4734], ["C", 0.1667, 0.1667, 0.4734], ["C", 0.3333, 0.5, 0.4734], ["C", 0.5, 0.8333, 0.4734], ["C", 0.5, 0.3333, 0.4734], ["C", 0.6667, 0.6667, 0.4734], ["C", 0.8333, 0.0, 0.4734], ["C", 0.6667, 0.1667, 0.4734], ["C", 0.8333, 0.5, 0.4734], ["C", 0.0, 0.8333, 0.4734], ["C", 0.0, 0.3333, 0.4734], ["Si", 0.1667, 0.6667, 0.4323], ["Si", 0.3333, 0.0, 0.4323], ["Si", 0.1667, 0.1667, 0.4323], ["Si", 0.3333, 0.5, 0.4323], ["Si", 0.5, 0.8333, 0.4323], ["Si", 0.5, 0.3333, 0.4323], ["Si", 0.6667, 0.6667, 0.4323], ["Si", 0.8333, 0.0, 0.4323], ["Si", 0.6667, 0.1667, 0.4323], ["Si", 0.8333, 0.5, 0.4323], ["Si", 0.0, 0.8333, 0.4323], ["Si", 0.0, 0.3333, 0.4323], ["C", 1.0, 0.5, 0.4187], ["C", 0.1667, 0.8333, 0.4187], ["C", 0.0, 0.0, 0.4187], ["C", 0.1667, 0.3333, 0.4187], ["C", 0.3333, 0.6667, 0.4187], ["C", 0.3333, 0.1667, 0.4187], ["C", 0.5, 0.5, 0.4187], ["C", 0.6667, 0.8333, 0.4187], ["C", 0.5, 1.0, 0.4187], ["C", 0.6667, 0.3333, 0.4187], ["C", 0.8333, 0.6667, 0.4187], ["C", 0.8333, 0.1667, 0.4187], ["Si", 1.0, 0.5, 0.3775], ["Si", 0.1667, 0.8333, 0.3775], ["Si", 0.0, 0.0, 0.3775], ["Si", 0.1667, 0.3333, 0.3775], ["Si", 0.3333, 0.6667, 0.3775], ["Si", 0.3333, 0.1667, 0.3775], ["Si", 0.5, 0.5, 0.3775], ["Si", 0.6667, 0.8333, 0.3775], ["Si", 0.5, 1.0, 0.3775], ["Si", 0.6667, 0.3333, 0.3775], ["Si", 0.8333, 0.6667, 0.3775], ["Si", 0.8333, 0.1667, 0.3775], ["C", 0.1667, 0.6667, 0.3637], ["C", 0.3333, 0.0, 0.3637], ["C", 0.1667, 0.1667, 0.3637], ["C", 0.3333, 0.5, 0.3637], ["C", 0.5, 0.8333, 0.3637], ["C", 0.5, 0.3333, 0.3637], ["C", 0.6667, 0.6667, 0.3637], ["C", 0.8333, 0.0, 0.3637], ["C", 0.6667, 0.1667, 0.3637], ["C", 0.8333, 0.5, 0.3637], ["C", 0.0, 0.8333, 0.3637], ["C", 0.0, 0.3333, 0.3637], ["H", 0.1667, 0.6667, 0.3404], ["H", 0.3333, 0.0, 0.3404], ["H", 0.1667, 0.1667, 0.3404], ["H", 0.3333, 0.5, 0.3404], ["H", 0.5, 0.8333, 0.3404], ["H", 0.5, 0.3333, 0.3404], ["H", 0.6667, 0.6667, 0.3404], ["H", 0.8333, 0.0, 0.3404], ["H", 0.6667, 0.1667, 0.3404], ["H", 0.8333, 0.5, 0.3404], ["H", 0.0, 0.8333, 0.3404], ["H", 0.0, 0.3333, 0.3404], ["Si", 0.0019, 0.5087, 0.9991], ["Si", 0.1721, 0.8469, 0.9998], ["Si", 0.9957, 0.0013, 0.9993], ["Si", 0.1672, 0.3351, 0.9979], ["Si", 0.3287, 0.6699, 0.0006], ["Si", 0.3361, 0.1734, 0.002], ["Si", 0.5044, 0.506, 0.0005], ["Si", 0.6595, 0.8242, 0.0002], ["Si", 0.5018, 0.001, 0.0009], ["Si", 0.6644, 0.336, 0.0005], ["Si", 0.8377, 0.6659, 0.0], ["Si", 0.8335, 0.1692, 0.9992], ["C", 0.1659, 0.6746, 0.0138], ["C", 0.3374, 0.0064, 0.0147], ["C", 0.1644, 0.1685, 0.0129], ["C", 0.3331, 0.5026, 0.0125], ["C", 0.4982, 0.8328, 0.0139], ["C", 0.5006, 0.3389, 0.0149], ["C", 0.6718, 0.6675, 0.0143], ["C", 0.8278, 0.9985, 0.0125], ["C", 0.6677, 0.1698, 0.0131], ["C", 0.8336, 0.4994, 0.0138], ["C", 0.0009, 0.837, 0.0129], ["C", 0.002, 0.338, 0.0118], ["Si", 0.1663, 0.6683, 0.0548], ["Si", 0.334, 0.0007, 0.0554], ["Si", 0.1659, 0.1672, 0.0546], ["Si", 0.3328, 0.4999, 0.0544], ["Si", 0.4996, 0.833, 0.0551], ["Si", 0.5003, 0.3346, 0.0554], ["Si", 0.6679, 0.6667, 0.0551], ["Si", 0.8321, 0.9995, 0.0544], ["Si", 0.667, 0.1674, 0.0547], ["Si", 0.8335, 0.4997, 0.0549], ["Si", 0.0002, 0.8339, 0.0545], ["Si", 0.0006, 0.3344, 0.0541], ["C", 0.1667, 0.5, 0.0684], ["C", 0.3333, 0.8333, 0.0684], ["C", 0.1667, 1.0, 0.0684], ["C", 0.3333, 0.3333, 0.0684], ["C", 0.5, 0.6667, 0.0684], ["C", 0.5, 0.1667, 0.0684], ["C", 0.6667, 0.5, 0.0684], ["C", 0.8333, 0.8333, 0.0684], ["C", 0.6667, 1.0, 0.0684], ["C", 0.8333, 0.3333, 0.0684], ["C", 0.0, 0.6667, 0.0684], ["C", 0.0, 0.1667, 0.0684], ["Si", 0.1667, 0.5, 0.1097], ["Si", 0.3333, 0.8333, 0.1097], ["Si", 0.1667, 1.0, 0.1097], ["Si", 0.3333, 0.3333, 0.1097], ["Si", 0.5, 0.6667, 0.1097], ["Si", 0.5, 0.1667, 0.1097], ["Si", 0.6667, 0.5, 0.1097], ["Si", 0.8333, 0.8333, 0.1097], ["Si", 0.6667, 1.0, 0.1097], ["Si", 0.8333, 0.3333, 0.1097], ["Si", 0.0, 0.6667, 0.1097], ["Si", 0.0, 0.1667, 0.1097], ["C", 0.1667, 0.6667, 0.1234], ["C", 0.3333, 0.0, 0.1234], ["C", 0.1667, 0.1667, 0.1234], ["C", 0.3333, 0.5, 0.1234], ["C", 0.5, 0.8333, 0.1234], ["C", 0.5, 0.3333, 0.1234], ["C", 0.6667, 0.6667, 0.1234], ["C", 0.8333, 0.0, 0.1234], ["C", 0.6667, 0.1667, 0.1234], ["C", 0.8333, 0.5, 0.1234], ["C", 0.0, 0.8333, 0.1234], ["C", 0.0, 0.3333, 0.1234], ["Si", 0.1667, 0.6667, 0.1645], ["Si", 0.3333, 0.0, 0.1645], ["Si", 0.1667, 0.1667, 0.1645], ["Si", 0.3333, 0.5, 0.1645], ["Si", 0.5, 0.8333, 0.1645], ["Si", 0.5, 0.3333, 0.1645], ["Si", 0.6667, 0.6667, 0.1645], ["Si", 0.8333, 0.0, 0.1645], ["Si", 0.6667, 0.1667, 0.1645], ["Si", 0.8333, 0.5, 0.1645], ["Si", 0.0, 0.8333, 0.1645], ["Si", 0.0, 0.3333, 0.1645], ["C", 1.0, 0.5, 0.1781], ["C", 0.1667, 0.8333, 0.1781], ["C", 0.0, 0.0, 0.1781], ["C", 0.1667, 0.3333, 0.1781], ["C", 0.3333, 0.6667, 0.1781], ["C", 0.3333, 0.1667, 0.1781], ["C", 0.5, 0.5, 0.1781], ["C", 0.6667, 0.8333, 0.1781], ["C", 0.5, 1.0, 0.1781], ["C", 0.6667, 0.3333, 0.1781], ["C", 0.8333, 0.6667, 0.1781], ["C", 0.8333, 0.1667, 0.1781], ["Si", 1.0, 0.5, 0.2193], ["Si", 0.1667, 0.8333, 0.2193], ["Si", 0.0, 0.0, 0.2193], ["Si", 0.1667, 0.3333, 0.2193], ["Si", 0.3333, 0.6667, 0.2193], ["Si", 0.3333, 0.1667, 0.2193], ["Si", 0.5, 0.5, 0.2193], ["Si", 0.6667, 0.8333, 0.2193], ["Si", 0.5, 1.0, 0.2193], ["Si", 0.6667, 0.3333, 0.2193], ["Si", 0.8333, 0.6667, 0.2193], ["Si", 0.8333, 0.1667, 0.2193], ["C", 0.1667, 0.6667, 0.2331], ["C", 0.3333, 0.0, 0.2331], ["C", 0.1667, 0.1667, 0.2331], ["C", 0.3333, 0.5, 0.2331], ["C", 0.5, 0.8333, 0.2331], ["C", 0.5, 0.3333, 0.2331], ["C", 0.6667, 0.6667, 0.2331], ["C", 0.8333, 0.0, 0.2331], ["C", 0.6667, 0.1667, 0.2331], ["C", 0.8333, 0.5, 0.2331], ["C", 0.0, 0.8333, 0.2331], ["C", 0.0, 0.3333, 0.2331], ["H", 0.1667, 0.6667, 0.2564], ["H", 0.3333, 0.0, 0.2564], ["H", 0.1667, 0.1667, 0.2564], ["H", 0.3333, 0.5, 0.2564], ["H", 0.5, 0.8333, 0.2564], ["H", 0.5, 0.3333, 0.2564], ["H", 0.6667, 0.6667, 0.2564], ["H", 0.8333, 0.0, 0.2564], ["H", 0.6667, 0.1667, 0.2564], ["H", 0.8333, 0.5, 0.2564], ["H", 0.0, 0.8333, 0.2564], ["H", 0.0, 0.3333, 0.2564], ["O", 0.0238, 0.8938, 0.8671], ["O", 0.4878, 0.2997, 0.8019], ["O", 0.9729, 0.1282, 0.7503], ["N", 0.4397, 0.1679, 0.6803], ["O", 0.0365, 0.9719, 0.9167], ["N", 0.9921, 0.7948, 0.6859], ["Si", 0.9903, 0.3333, 0.6456], ["N", 0.0096, 0.5397, 0.9615], ["N", 0.3511, 0.0059, 0.9232], ["N", 0.8914, 0.6697, 0.6331], ["B", 0.6657, 0.6481, 0.8962], ["O", 0.6293, 0.9475, 0.7744], ["O", 0.2358, 0.0824, 0.8852], ["O", 0.6587, 0.3324, 0.631], ["B", 0.8559, 0.5384, 0.7989], ["Si", 0.5605, 0.9408, 0.7426], ["B", 0.6368, 0.2238, 0.7407], ["O", 0.8418, 0.0169, 0.9263], ["B", 0.3556, 0.0828, 0.8946], ["O", 0.3543, 0.6648, 0.6326], ["O", 0.1662, 0.0234, 0.6738], ["O", 0.4831, 0.1521, 0.8818], ["B", 0.2775, 0.728, 0.8214], ["O", 0.0548, 0.9852, 0.7248], ["N", 0.3584, 0.1872, 0.9643], ["B", 0.0927, 0.986, 0.8893], ["O", 0.6412, 0.8562, 0.8278], ["B", 0.152, 0.3553, 0.9331], ["O", 0.5402, 0.7627, 0.8729], ["O", 0.3632, 0.3324, 0.7133], ["O", 0.8499, 0.6507, 0.9643], ["O", 0.9829, 0.4419, 0.884], ["B", 0.0525, 0.285, 0.6992], ["O", 0.6387, 0.8264, 0.6329], ["O", 0.1648, 0.8532, 0.6323], ["O", 0.659, 0.6172, 0.7266], ["O", 0.7857, 0.4108, 0.8139], ["Si", 0.0251, 0.849, 0.6504], ["O", 0.3411, 0.4387, 0.8151], ["O", 0.3072, 0.6675, 0.9652], ["O", 0.6812, 0.1085, 0.9229], ["B", 0.9033, 0.5757, 0.9486], ["Si", 0.0223, 0.151, 0.7853], ["O", 0.2147, 0.8956, 0.7146], ["O", 0.5855, 0.4476, 0.6767], ["Si", 0.5072, 0.3493, 0.9502], ["O", 0.8961, 0.6064, 0.7245], ["O", 0.903, 0.5396, 0.676], ["B", 0.5437, 0.5324, 0.6623], ["B", 0.5737, 0.6533, 0.9484], ["O", 0.7973, 0.7664, 0.8885], ["O", 0.4898, 0.3259, 0.9164], ["O", 0.3889, 0.881, 0.7436], ["O", 0.9914, 0.1402, 0.6997], ["B", 0.2983, 0.9367, 0.7387], ["Si", 0.5562, 0.3409, 0.8824], ["O", 0.6318, 0.5246, 0.884], ["O", 0.9868, 0.6439, 0.8032], ["O", 0.8508, 0.1944, 0.6315], ["O", 0.9723, 0.479, 0.6319], ["Si", 0.4953, 0.7474, 0.655], ["B", 0.1014, 0.7809, 0.7977], ["B", 0.3075, 0.4216, 0.7204], ["B", 0.7889, 0.0983, 0.9379], ["B", 0.6816, 0.6221, 0.793], ["B", 0.9308, 0.6505, 0.6958], ["O", 0.162, 0.3267, 0.9618], ["O", 0.5117, 0.5097, 0.633], ["B", 0.5303, 0.7635, 0.9024], ["O", 0.4506, 0.337, 0.8556], ["N", 0.2076, 0.9024, 0.9629], ["N", 0.5278, 0.6401, 0.6777], ["O", 0.2323, 0.8166, 0.8088], ["O", 0.6587, 0.2334, 0.7703], ["B", 0.2998, 0.1168, 0.6639], ["O", 0.5048, 0.9921, 0.9655], ["O", 0.7077, 0.7486, 0.7821], ["N", 0.0541, 0.3015, 0.8008], ["O", 0.8365, 0.1708, 0.9638], ["N", 0.7365, 0.5292, 0.7765], ["B", 0.0067, 0.0804, 0.7258], ["B", 0.4865, 0.9553, 0.6563], ["B", 0.9541, 0.9983, 0.9355], ["O", 0.4009, 0.8006, 0.8374], ["O", 0.9806, 0.957, 0.6323], ["O", 0.8637, 0.5474, 0.9205], ["B", 0.1807, 0.015, 0.7741], ["O", 0.8825, 0.0099, 0.8002], ["Si", 0.5126, 0.2008, 0.6457], ["O", 0.138, 0.3489, 0.6316], ["O", 0.0782, 0.2586, 0.9106], ["N", 0.5194, 0.5097, 0.9625], ["O", 0.9885, 0.0015, 0.9642], ["Si", 0.7343, 0.5279, 0.7376], ["O", 0.0, 0.3469, 0.6796], ["O", 0.7175, 0.3581, 0.8779], ["O", 0.2994, 0.0363, 0.7582], ["O", 0.6265, 0.7789, 0.9654], ["O", 0.1703, 0.395, 0.8582], ["N", 0.2033, 0.4972, 0.92], ["Si", 0.1722, 0.6035, 0.9422], ["Si", 0.4651, 0.4079, 0.8247], ["Si", 0.6464, 0.3436, 0.7919], ["N", 0.6287, 0.3453, 0.7268], ["Si", 0.5483, 0.6698, 0.7153], ["O", 0.1784, 0.7336, 0.9214], ["B", 0.1066, 0.9244, 0.7036], ["O", 0.6169, 0.565, 0.8188], ["N", 0.346, 0.1751, 0.6343], ["B", 0.912, 0.5627, 0.6473], ["Si", 0.5149, 0.9927, 0.9303], ["O", 0.1668, 0.3794, 0.7157], ["N", 0.578, 0.6772, 0.9174], ["O", 0.2039, 0.5837, 0.8175], ["O", 0.9171, 0.6421, 0.8677], ["B", 0.2274, 0.8608, 0.9346], ["B", 0.5252, 0.8066, 0.8459], ["Si", 0.867, 0.4961, 0.887], ["Si", 0.1804, 0.42, 0.8219], ["N", 0.5139, 0.0463, 0.6335], ["B", 0.9054, 0.7612, 0.8741], ["O", 0.6247, 0.1041, 0.7274], ["O", 0.6016, 0.8347, 0.7242], ["Si", 0.7152, 0.8967, 0.7962], ["O", 0.3934, 0.5597, 0.7302], ["N", 0.4656, 0.8596, 0.6757], ["O", 0.1638, 0.1253, 0.7835], ["O", 0.4739, 0.8415, 0.9155], ["B", 0.3075, 0.0502, 0.9522], ["O", 0.6461, 0.3414, 0.9647], ["Si", 0.1067, 0.4008, 0.8891], ["Si", 0.5007, 0.3203, 0.7012], ["O", 0.0776, 0.8732, 0.7819]]}, "structure_after_r2scan": {"lattice_angstrom": [[9.228, 5.328, 0.0], [-9.228, 5.328, 0.0], [0.0, 0.0, 45.92]], "sites_fractional": [["Si", 0.9971, 0.4985, 0.5941], ["Si", 0.1677, 0.8367, 0.5969], ["Si", 0.995, 0.9911, 0.5977], ["Si", 0.1641, 0.3349, 0.5963], ["Si", 0.3367, 0.6652, 0.5975], ["Si", 0.3289, 0.1655, 0.5972], ["Si", 0.5034, 0.5003, 0.5973], ["Si", 0.6629, 0.8313, 0.598], ["Si", 0.5012, 0.0043, 0.5963], ["Si", 0.6659, 0.3335, 0.5949], ["Si", 0.8441, 0.6679, 0.5975], ["Si", 0.8332, 0.1673, 0.5958], ["C", 0.1677, 0.6664, 0.5847], ["C", 0.3335, 0.0011, 0.5828], ["C", 0.1615, 0.1648, 0.5847], ["C", 0.3347, 0.4985, 0.5835], ["C", 0.4989, 0.8347, 0.5834], ["C", 0.4979, 0.3324, 0.5829], ["C", 0.6715, 0.6678, 0.5846], ["C", 0.8312, 0.9982, 0.5845], ["C", 0.668, 0.1677, 0.5823], ["C", 0.832, 0.4984, 0.5822], ["C", 0.0023, 0.8336, 0.5817], ["C", 0.9992, 0.3338, 0.5817], ["Si", 0.1672, 0.667, 0.5424], ["Si", 0.3331, 0.0001, 0.542], ["Si", 0.1657, 0.1659, 0.5426], ["Si", 0.3337, 0.4995, 0.5422], ["Si", 0.4997, 0.8337, 0.5422], ["Si", 0.4992, 0.3331, 0.5419], ["Si", 0.6681, 0.6671, 0.5428], ["Si", 0.8327, 0.9991, 0.5425], ["Si", 0.6668, 0.1666, 0.5415], ["Si", 0.8327, 0.4998, 0.5414], ["Si", 0.0002, 0.8335, 0.5417], ["Si", 0.9997, 0.3333, 0.5412], ["C", 0.1667, 0.5, 0.5284], ["C", 0.3333, 0.8333, 0.5284], ["C", 0.1667, 1.0, 0.5284], ["C", 0.3333, 0.3333, 0.5284], ["C", 0.5, 0.6667, 0.5284], ["C", 0.5, 0.1667, 0.5284], ["C", 0.6667, 0.5, 0.5284], ["C", 0.8333, 0.8333, 0.5284], ["C", 0.6667, 1.0, 0.5284], ["C", 0.8333, 0.3333, 0.5284], ["C", 0.0, 0.6667, 0.5284], ["C", 0.0, 0.1667, 0.5284], ["Si", 0.1667, 0.5, 0.4871], ["Si", 0.3333, 0.8333, 0.4871], ["Si", 0.1667, 1.0, 0.4871], ["Si", 0.3333, 0.3333, 0.4871], ["Si", 0.5, 0.6667, 0.4871], ["Si", 0.5, 0.1667, 0.4871], ["Si", 0.6667, 0.5, 0.4871], ["Si", 0.8333, 0.8333, 0.4871], ["Si", 0.6667, 1.0, 0.4871], ["Si", 0.8333, 0.3333, 0.4871], ["Si", 0.0, 0.6667, 0.4871], ["Si", 0.0, 0.1667, 0.4871], ["C", 0.1667, 0.6667, 0.4734], ["C", 0.3333, 0.0, 0.4734], ["C", 0.1667, 0.1667, 0.4734], ["C", 0.3333, 0.5, 0.4734], ["C", 0.5, 0.8333, 0.4734], ["C", 0.5, 0.3333, 0.4734], ["C", 0.6667, 0.6667, 0.4734], ["C", 0.8333, 0.0, 0.4734], ["C", 0.6667, 0.1667, 0.4734], ["C", 0.8333, 0.5, 0.4734], ["C", 0.0, 0.8333, 0.4734], ["C", 0.0, 0.3333, 0.4734], ["Si", 0.1667, 0.6667, 0.4323], ["Si", 0.3333, 0.0, 0.4323], ["Si", 0.1667, 0.1667, 0.4323], ["Si", 0.3333, 0.5, 0.4323], ["Si", 0.5, 0.8333, 0.4323], ["Si", 0.5, 0.3333, 0.4323], ["Si", 0.6667, 0.6667, 0.4323], ["Si", 0.8333, 0.0, 0.4323], ["Si", 0.6667, 0.1667, 0.4323], ["Si", 0.8333, 0.5, 0.4323], ["Si", 0.0, 0.8333, 0.4323], ["Si", 0.0, 0.3333, 0.4323], ["C", 1.0, 0.5, 0.4187], ["C", 0.1667, 0.8333, 0.4187], ["C", 0.0, 0.0, 0.4187], ["C", 0.1667, 0.3333, 0.4187], ["C", 0.3333, 0.6667, 0.4187], ["C", 0.3333, 0.1667, 0.4187], ["C", 0.5, 0.5, 0.4187], ["C", 0.6667, 0.8333, 0.4187], ["C", 0.5, 1.0, 0.4187], ["C", 0.6667, 0.3333, 0.4187], ["C", 0.8333, 0.6667, 0.4187], ["C", 0.8333, 0.1667, 0.4187], ["Si", 1.0, 0.5, 0.3775], ["Si", 0.1667, 0.8333, 0.3775], ["Si", 0.0, 0.0, 0.3775], ["Si", 0.1667, 0.3333, 0.3775], ["Si", 0.3333, 0.6667, 0.3775], ["Si", 0.3333, 0.1667, 0.3775], ["Si", 0.5, 0.5, 0.3775], ["Si", 0.6667, 0.8333, 0.3775], ["Si", 0.5, 1.0, 0.3775], ["Si", 0.6667, 0.3333, 0.3775], ["Si", 0.8333, 0.6667, 0.3775], ["Si", 0.8333, 0.1667, 0.3775], ["C", 0.1667, 0.6667, 0.3637], ["C", 0.3333, 0.0, 0.3637], ["C", 0.1667, 0.1667, 0.3637], ["C", 0.3333, 0.5, 0.3637], ["C", 0.5, 0.8333, 0.3637], ["C", 0.5, 0.3333, 0.3637], ["C", 0.6667, 0.6667, 0.3637], ["C", 0.8333, 0.0, 0.3637], ["C", 0.6667, 0.1667, 0.3637], ["C", 0.8333, 0.5, 0.3637], ["C", 0.0, 0.8333, 0.3637], ["C", 0.0, 0.3333, 0.3637], ["H", 0.1667, 0.6667, 0.3404], ["H", 0.3333, 0.0, 0.3404], ["H", 0.1667, 0.1667, 0.3404], ["H", 0.3333, 0.5, 0.3404], ["H", 0.5, 0.8333, 0.3404], ["H", 0.5, 0.3333, 0.3404], ["H", 0.6667, 0.6667, 0.3404], ["H", 0.8333, 0.0, 0.3404], ["H", 0.6667, 0.1667, 0.3404], ["H", 0.8333, 0.5, 0.3404], ["H", 0.0, 0.8333, 0.3404], ["H", 0.0, 0.3333, 0.3404], ["Si", 0.0018, 0.5052, 0.9997], ["Si", 0.1711, 0.8432, 1.0], ["Si", 0.9949, 0.998, 0.9994], ["Si", 0.1666, 0.332, 0.9987], ["Si", 0.3283, 0.6668, 0.0009], ["Si", 0.3352, 0.1697, 0.0018], ["Si", 0.5035, 0.5025, 0.0004], ["Si", 0.6583, 0.8207, 1.0], ["Si", 0.5019, 0.998, 0.0009], ["Si", 0.664, 0.3328, 0.0007], ["Si", 0.8372, 0.6626, 0.9998], ["Si", 0.833, 0.1664, 0.9991], ["C", 0.1659, 0.6718, 0.0142], ["C", 0.3374, 0.0035, 0.0147], ["C", 0.1638, 0.1652, 0.0131], ["C", 0.333, 0.5001, 0.0128], ["C", 0.4979, 0.8301, 0.0141], ["C", 0.4998, 0.3356, 0.0149], ["C", 0.6714, 0.6647, 0.0142], ["C", 0.8271, 0.9958, 0.0124], ["C", 0.6675, 0.167, 0.0132], ["C", 0.833, 0.4967, 0.0141], ["C", 0.9999, 0.8342, 0.013], ["C", 0.0012, 0.3348, 0.0122], ["Si", 0.1664, 0.668, 0.0549], ["Si", 0.3341, 0.0003, 0.0552], ["Si", 0.1658, 0.1664, 0.0545], ["Si", 0.3331, 0.4996, 0.0544], ["Si", 0.4995, 0.8326, 0.055], ["Si", 0.5, 0.334, 0.0553], ["Si", 0.668, 0.6663, 0.0549], ["Si", 0.8316, 0.9987, 0.0542], ["Si", 0.667, 0.1669, 0.0546], ["Si", 0.8332, 0.4992, 0.0549], ["Si", 0.9998, 0.8332, 0.0545], ["Si", 0.0003, 0.3337, 0.0541], ["C", 0.1667, 0.5, 0.0684], ["C", 0.3333, 0.8333, 0.0684], ["C", 0.1667, 1.0, 0.0684], ["C", 0.3333, 0.3333, 0.0684], ["C", 0.5, 0.6667, 0.0684], ["C", 0.5, 0.1667, 0.0684], ["C", 0.6667, 0.5, 0.0684], ["C", 0.8333, 0.8333, 0.0684], ["C", 0.6667, 1.0, 0.0684], ["C", 0.8333, 0.3333, 0.0684], ["C", 0.0, 0.6667, 0.0684], ["C", 0.0, 0.1667, 0.0684], ["Si", 0.1667, 0.5, 0.1097], ["Si", 0.3333, 0.8333, 0.1097], ["Si", 0.1667, 1.0, 0.1097], ["Si", 0.3333, 0.3333, 0.1097], ["Si", 0.5, 0.6667, 0.1097], ["Si", 0.5, 0.1667, 0.1097], ["Si", 0.6667, 0.5, 0.1097], ["Si", 0.8333, 0.8333, 0.1097], ["Si", 0.6667, 1.0, 0.1097], ["Si", 0.8333, 0.3333, 0.1097], ["Si", 0.0, 0.6667, 0.1097], ["Si", 0.0, 0.1667, 0.1097], ["C", 0.1667, 0.6667, 0.1234], ["C", 0.3333, 0.0, 0.1234], ["C", 0.1667, 0.1667, 0.1234], ["C", 0.3333, 0.5, 0.1234], ["C", 0.5, 0.8333, 0.1234], ["C", 0.5, 0.3333, 0.1234], ["C", 0.6667, 0.6667, 0.1234], ["C", 0.8333, 0.0, 0.1234], ["C", 0.6667, 0.1667, 0.1234], ["C", 0.8333, 0.5, 0.1234], ["C", 0.0, 0.8333, 0.1234], ["C", 0.0, 0.3333, 0.1234], ["Si", 0.1667, 0.6667, 0.1645], ["Si", 0.3333, 0.0, 0.1645], ["Si", 0.1667, 0.1667, 0.1645], ["Si", 0.3333, 0.5, 0.1645], ["Si", 0.5, 0.8333, 0.1645], ["Si", 0.5, 0.3333, 0.1645], ["Si", 0.6667, 0.6667, 0.1645], ["Si", 0.8333, 0.0, 0.1645], ["Si", 0.6667, 0.1667, 0.1645], ["Si", 0.8333, 0.5, 0.1645], ["Si", 0.0, 0.8333, 0.1645], ["Si", 0.0, 0.3333, 0.1645], ["C", 1.0, 0.5, 0.1781], ["C", 0.1667, 0.8333, 0.1781], ["C", 0.0, 0.0, 0.1781], ["C", 0.1667, 0.3333, 0.1781], ["C", 0.3333, 0.6667, 0.1781], ["C", 0.3333, 0.1667, 0.1781], ["C", 0.5, 0.5, 0.1781], ["C", 0.6667, 0.8333, 0.1781], ["C", 0.5, 1.0, 0.1781], ["C", 0.6667, 0.3333, 0.1781], ["C", 0.8333, 0.6667, 0.1781], ["C", 0.8333, 0.1667, 0.1781], ["Si", 1.0, 0.5, 0.2193], ["Si", 0.1667, 0.8333, 0.2193], ["Si", 0.0, 0.0, 0.2193], ["Si", 0.1667, 0.3333, 0.2193], ["Si", 0.3333, 0.6667, 0.2193], ["Si", 0.3333, 0.1667, 0.2193], ["Si", 0.5, 0.5, 0.2193], ["Si", 0.6667, 0.8333, 0.2193], ["Si", 0.5, 1.0, 0.2193], ["Si", 0.6667, 0.3333, 0.2193], ["Si", 0.8333, 0.6667, 0.2193], ["Si", 0.8333, 0.1667, 0.2193], ["C", 0.1667, 0.6667, 0.2331], ["C", 0.3333, 0.0, 0.2331], ["C", 0.1667, 0.1667, 0.2331], ["C", 0.3333, 0.5, 0.2331], ["C", 0.5, 0.8333, 0.2331], ["C", 0.5, 0.3333, 0.2331], ["C", 0.6667, 0.6667, 0.2331], ["C", 0.8333, 0.0, 0.2331], ["C", 0.6667, 0.1667, 0.2331], ["C", 0.8333, 0.5, 0.2331], ["C", 0.0, 0.8333, 0.2331], ["C", 0.0, 0.3333, 0.2331], ["H", 0.1667, 0.6667, 0.2564], ["H", 0.3333, 0.0, 0.2564], ["H", 0.1667, 0.1667, 0.2564], ["H", 0.3333, 0.5, 0.2564], ["H", 0.5, 0.8333, 0.2564], ["H", 0.5, 0.3333, 0.2564], ["H", 0.6667, 0.6667, 0.2564], ["H", 0.8333, 0.0, 0.2564], ["H", 0.6667, 0.1667, 0.2564], ["H", 0.8333, 0.5, 0.2564], ["H", 0.0, 0.8333, 0.2564], ["H", 0.0, 0.3333, 0.2564], ["O", 0.0303, 0.8757, 0.8688], ["O", 0.4848, 0.2827, 0.8001], ["O", 0.9736, 0.1141, 0.7531], ["N", 0.4388, 0.1587, 0.6801], ["O", 0.0371, 0.9674, 0.9169], ["N", 0.9925, 0.7882, 0.6867], ["Si", 0.9907, 0.3288, 0.6458], ["N", 0.01, 0.5349, 0.9623], ["N", 0.3507, 0.9973, 0.9235], ["N", 0.8945, 0.6678, 0.6333], ["B", 0.6668, 0.6357, 0.8963], ["O", 0.6378, 0.9415, 0.7722], ["O", 0.2368, 0.0761, 0.8856], ["O", 0.6594, 0.3299, 0.6311], ["B", 0.8538, 0.5197, 0.7994], ["Si", 0.5666, 0.9342, 0.7407], ["B", 0.6413, 0.215, 0.7389], ["O", 0.8432, 0.0145, 0.9265], ["B", 0.3551, 0.0729, 0.8946], ["O", 0.3548, 0.662, 0.6327], ["O", 0.1659, 0.0166, 0.6731], ["O", 0.4836, 0.1409, 0.8823], ["B", 0.268, 0.6982, 0.825], ["O", 0.0548, 0.9752, 0.7263], ["N", 0.3585, 0.1818, 0.9641], ["B", 0.0946, 0.9761, 0.8899], ["O", 0.6045, 0.8297, 0.8237], ["B", 0.1556, 0.3492, 0.9342], ["O", 0.5766, 0.7909, 0.8739], ["O", 0.3617, 0.3204, 0.7135], ["O", 0.8501, 0.6442, 0.9643], ["O", 0.9753, 0.4133, 0.8856], ["B", 0.0538, 0.2776, 0.7], ["O", 0.6394, 0.8231, 0.6331], ["O", 0.1671, 0.8525, 0.6323], ["O", 0.6639, 0.6083, 0.7252], ["O", 0.7791, 0.3905, 0.8135], ["Si", 0.0325, 0.8533, 0.6515], ["O", 0.3375, 0.4185, 0.8146], ["O", 0.3052, 0.6624, 0.9657], ["O", 0.6804, 0.1037, 0.923], ["B", 0.9014, 0.5654, 0.9491], ["Si", 0.0152, 0.1243, 0.7886], ["O", 0.2131, 0.8847, 0.7155], ["O", 0.5791, 0.4371, 0.6759], ["Si", 0.5075, 0.343, 0.95], ["O", 0.9007, 0.5981, 0.7247], ["O", 0.9021, 0.5333, 0.676], ["B", 0.5397, 0.5243, 0.6618], ["B", 0.5736, 0.647, 0.9481], ["O", 0.8056, 0.7474, 0.8909], ["O", 0.4941, 0.3186, 0.9163], ["O", 0.3955, 0.876, 0.7427], ["O", 0.9911, 0.1334, 0.7025], ["B", 0.2999, 0.9262, 0.7393], ["Si", 0.5542, 0.3304, 0.8818], ["O", 0.6203, 0.5134, 0.8823], ["O", 0.9845, 0.6222, 0.805], ["O", 0.8513, 0.1908, 0.6315], ["O", 0.9732, 0.4748, 0.6322], ["Si", 0.4958, 0.7441, 0.6551], ["B", 0.1021, 0.7586, 0.8002], ["B", 0.3101, 0.4131, 0.7204], ["B", 0.7896, 0.0958, 0.9378], ["B", 0.6771, 0.6038, 0.7924], ["B", 0.932, 0.6431, 0.696], ["O", 0.1634, 0.3216, 0.963], ["O", 0.5102, 0.5045, 0.6325], ["B", 0.5453, 0.768, 0.9029], ["O", 0.4486, 0.3164, 0.8542], ["N", 0.2064, 0.8978, 0.963], ["N", 0.5249, 0.632, 0.6773], ["O", 0.2299, 0.7941, 0.8132], ["O", 0.6607, 0.2217, 0.7685], ["B", 0.2993, 0.1107, 0.6634], ["O", 0.5065, 0.9872, 0.9657], ["O", 0.6942, 0.7263, 0.7811], ["N", 0.0449, 0.2691, 0.8058], ["O", 0.8377, 0.1695, 0.9636], ["N", 0.7371, 0.5155, 0.776], ["B", 0.007, 0.0712, 0.7282], ["B", 0.4862, 0.9541, 0.657], ["B", 0.9553, 0.9946, 0.9355], ["O", 0.3754, 0.7511, 0.8457], ["O", 0.981, 0.9548, 0.6325], ["O", 0.8578, 0.5275, 0.9214], ["B", 0.1791, 0.9934, 0.7763], ["O", 0.8715, 0.9787, 0.8018], ["Si", 0.5135, 0.1979, 0.6456], ["O", 0.1383, 0.3459, 0.6317], ["O", 0.089, 0.2499, 0.9118], ["N", 0.5187, 0.5035, 0.9624], ["O", 0.9869, 0.9947, 0.9643], ["Si", 0.7375, 0.5186, 0.737], ["O", 0.9986, 0.3349, 0.6799], ["O", 0.7152, 0.3482, 0.8778], ["O", 0.2975, 0.0195, 0.7599], ["O", 0.622, 0.7719, 0.9655], ["O", 0.1819, 0.3916, 0.8599], ["N", 0.2008, 0.4891, 0.9211], ["Si", 0.171, 0.5975, 0.9426], ["Si", 0.4625, 0.3886, 0.8236], ["Si", 0.6442, 0.3279, 0.7905], ["N", 0.6318, 0.3369, 0.7257], ["Si", 0.5511, 0.6601, 0.7147], ["O", 0.1757, 0.7262, 0.9219], ["B", 0.1016, 0.9093, 0.706], ["O", 0.6144, 0.5458, 0.8182], ["N", 0.3481, 0.1737, 0.6342], ["B", 0.9117, 0.5599, 0.6474], ["Si", 0.5145, 0.9862, 0.9303], ["O", 0.1706, 0.3758, 0.7155], ["N", 0.5827, 0.672, 0.9173], ["O", 0.1979, 0.5591, 0.8166], ["O", 0.9245, 0.6248, 0.8693], ["B", 0.2259, 0.8535, 0.9351], ["B", 0.5177, 0.7913, 0.8476], ["Si", 0.867, 0.4769, 0.8881], ["Si", 0.1782, 0.3984, 0.8232], ["N", 0.515, 0.0434, 0.6337], ["B", 0.913, 0.7434, 0.876], ["O", 0.632, 0.097, 0.7254], ["O", 0.6047, 0.8254, 0.7228], ["Si", 0.7038, 0.8751, 0.7952], ["O", 0.3996, 0.5496, 0.7308], ["N", 0.4675, 0.8564, 0.6756], ["O", 0.1566, 0.0983, 0.7867], ["O", 0.4776, 0.8339, 0.9167], ["B", 0.3071, 0.0443, 0.9521], ["O", 0.6465, 0.3371, 0.9651], ["Si", 0.1104, 0.3886, 0.8902], ["Si", 0.4999, 0.3111, 0.7009], ["O", 0.081, 0.8497, 0.7835]]}, "definitions": "The barrier for holes is the channel's valence edge less the insulator's, and that for electrons is the insulator's conduction edge less the channel's. By our own rule, the glass's valence edge passes over one filled level for every 20 anions, which in oxides usually puts it 0.2 to 0.7 eV under the highest, and with nitrogen can put it further. Its conduction edge passes over up to as many empty levels that are spread over fewer than ten atoms.", "run_times": ["r²SCAN and HSE06 on the channel's crystal (8 atoms): 8 s on 16 vCPUs (Intel Xeon).", "melt, quench and vibrations of the glass with PET-MAD, 6 runs (127 atoms): 1,060 to 2,580 s each on 4 vCPUs (AMD EPYC, Intel Xeon).", "r²SCAN relaxation of the glass in the DFT code, 6 runs (127 atoms): 140 to 562 s each on 16 vCPUs (AMD EPYC, Intel Xeon).", "levels of the glass in the DFT code, once with HSE06 and twice with dielectric-dependent PBE0, 6 runs (127 atoms): 195 to 533 s each on 16 vCPUs (AMD EPYC, Intel Xeon).", "melt and quench of the insulator on the channel with PET-MAD, 10 runs (301 atoms): 1,442 to 1,920 s each on 16 vCPUs (AMD EPYC).", "r²SCAN relaxation of the stack in the DFT code, 10 runs (397 atoms): 158 to 497 s each on 16 vCPUs (AMD EPYC, Intel Xeon)."]}